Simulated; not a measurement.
{"formula": "Zr2IrIn", "space_group": "P4/mmm", "property": "orbital make-up of the electronic states", "method": {"name": "r²SCAN, with Löwdin's projections of the states", "program": "our DFT code", "known_error": "In our tests on 61 crystals, our DFT code and VASP agreed within 0.05 eV on a centre and 1 point on a share nine times in ten, but another choice of orbitals often changes a share by 10 to 60% of itself, and typically moves a centre by 0.1 eV, or by 0.3 for an early metal's d and 0.7 for a metal's p."}, "notes": ["Our DFT code projects the states on free atoms' orbitals, made orthogonal by Löwdin's method, and our own script averages over energy, so counts and shares are approximate.", "A shell's centre is the mean energy of the middle 80% of its filled states, over all its element's atoms, and its marks are the means around their 10% and 90% points. Its count includes its share of the bonds, so a formally empty shell has one too.", "Energies are from the Fermi level, and states are counted down to −12 eV, or −17 for Zr 4d, In 5s and In 5p. A shell may have gaps between its marks, so its centre is a mean and needn't be a level. Weight in a distant band can pull a mark far out, and the centre too.", "Densities of states are of both spins, and are converged to about 5%, except beside narrow peaks and in dips. Those at the Fermi level are averaged over about 0.1 eV, so beside a steep edge they take in its tail.", "The rest of the states lies in shells that aren't named, such as most elements' outer s, or in no orbital, as between the atoms. Most metals' empty p shells aren't projected on, so their neighbours' counts and shares take in part of that weight.", "These states are calculated without spin–orbit coupling, which would split In 5p and Ir 5d."], "caution": "The crystal's structure or ground state is in some doubt; see the notes after the results.", "structure": {"cell": {"a": 3.073, "c": 8.418}, "sites": [["Zr", "2g", 0, 0, 0.2171], ["Ir", "1c", 0.5, 0.5, 0], ["In", "1d", 0.5, 0.5, 0.5]], "relaxed_in": "r²SCAN", "starting_structure": "a calculated one from the Alexandria database"}, "values": {"filled_shells": {"Zr 4d": {"electrons_per_atom": 3.1, "centre_eV": -2.24, "lower_mark_eV": -5.0, "upper_mark_eV": -0.3}, "Ir 5d": {"electrons_per_atom": 7.9, "centre_eV": -3.36, "lower_mark_eV": -4.7, "upper_mark_eV": -1.7}, "In 5s": {"electrons_per_atom": 1.1, "centre_eV": -5.95, "lower_mark_eV": -8.4, "upper_mark_eV": -2.6}, "In 5p": {"electrons_per_atom": 2.4, "centre_eV": -2.64, "lower_mark_eV": -6.5, "upper_mark_eV": -0.6}}, "states_at_the_fermi_level_per_eV_per_atom": 0.56, "mean_states_per_eV_per_atom_in_ranges_from_the_fermi_level": {"−1.5 to 0 eV": 0.7, "−0.3 to 0 eV": 0.75, "0 to 0.3 eV": 0.54, "0 to 1.5 eV": 0.68}, "shares_at_the_fermi_level_percent": {"Zr 4d": 72, "Ir 5d": 12, "In 5p": 8, "In 5s": 1, "the rest": 8}, "states_at_the_fermi_level_per_eV_per_atom_of_its_element": {"Zr 4d": 0.8, "Ir 5d": 0.26, "In 5s": 0.017, "In 5p": 0.17}}, "ground_state": {"method": "r²SCAN", "program": "our DFT code", "energy_above_hull_meV_per_atom": 85, "magnetic_order": "antiferromagnetic"}, "notes_on_the_results": {"notes": ["Within 1.5 eV of the Fermi level the density of states, per eV and atom and averaged over about 0.1 eV, is highest (1.06) at −0.35 eV. It stays above half of that from −0.68 to +0.08 eV. Within 1.5 eV of the Fermi level it is lowest (0.46) at −0.85 eV.", "The remaining notes are on the crystal's structure and ground state.", "DFT often gives a metal weak moments that the real one lacks, so this one's may not be real."]}, "run_times": {"this_property": ["Our DFT code, r²SCAN single point with density of states (8 atoms, 432 k-points, 1,764-point k-mesh for the density of states, spin-polarised): 59 s on 16 vCPUs (Intel Xeon)."]}}